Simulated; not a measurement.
{"formula": "Mn6CoNi", "space_group": "P4/mmm", "property": "optical response and colour of a metal", "method": {"name": "r²SCAN", "program": "dft", "known_error": "In our tests on 21 metals, its reflectance near 633 nm missed the measured one by 4 percentage points in the median, but by 19 to 28 in copper, TiN and AuAl₂, and in an earlier test by 38 in VN."}, "notes": ["The spectrum is that of independent particles, without local fields or spin–orbit coupling. The free electrons' damping isn't calculated, but taken as 0.1 eV. The transitions between bands are smeared by 0.1 eV, and their lifetimes, which would smooth peaks and dips, are left out.", "A reflectance is a flat surface's at normal incidence, and the colour is that of its mirror reflection in daylight. They and ε are means over polarisations. The film is free-standing and has that mean ε, and the sunlight is AM1.5G. The sphere is far smaller than the wavelength, and a value for a range is a mean over photon energy.", "These are the figures of the magnetic order that is given, and can change much with that order. The plasma energy and colour can be far off if the moments are false. Its magnetic order, with its orbitals, has less symmetry than the structure, and so adds to any difference between polarisations. Domains, or warmth, would average that part out.", "The lowest plasmon is taken as the first energy at which ε₁ rises through zero with an ε₂ under 2, or under 5 if that zero is sharp. The strongest peak of energy loss can lie far higher. Over 8 eV ε₁ often grazes zero, so the plasmon can be many eV wide, and another zero could have counted. Its energy hasn't been tested against measurement.", "The remaining notes are on the crystal's structure and ground state.", "r²SCAN puts the magnetic metals Cr, Fe and Co too low in energy beside many of their compounds, so one that has been made can seem unstable, most of all where that element is among its competing phases.", "A non-collinear magnetic order, of which none was calculated, may be lower.", "r²SCAN can give a metal moments that are too large, or that the real one lacks, and can choose the wrong order.", "r²SCAN's large moments on Mn made several metals' volumes over 5% too large in our tests."], "caution": "The crystal's structure or ground state is in some doubt; see the notes after the results.", "values": {"unscreened_plasma_energy_of_free_electrons_eV": 3.25, "polarisation_of_plasmon_and_onset": "across c", "lowest_plasmon_eV": 13.02, "interband_onset_eV": null, "reflectance_percent": {"450 nm": 56, "550 nm": 64, "633 nm": 63, "650 nm": 63}, "permittivity_at_633_nm": {"ε1": 1.2, "ε2": 37}, "interband_ε2": {"0.5 eV": 22, "0.75 eV": 17, "1 eV": 23, "1.25 eV": 32, "1.5 eV": 42, "2 eV": 36, "3 eV": 19, "5 eV": 7.3}, "colour_CIELAB": {"L*": 83, "a*": -2, "b*": 6, "C*": 6}, "sunlight_absorbed_by_an_opaque_piece_percent": 41, "daylight_through_a_10_nm_film_percent": 14, "width_of_hyperbolic_range_eV": null, "absorption_of_a_small_sphere_in_water_um2_per_um3": {"400 to 700 nm": 11, "700 to 1350 nm": 2.6}, "mean_interband_ε2_from_800_to_2500_nm": 27}, "structure": {"cell": {"a": 5.194, "c": 3.772}, "sites": [["Mn", "2e", 0, 0.5, 0.5], ["Mn", "4j", 0.25, 0.25, 0], ["Co", "1b", 0, 0, 0.5], ["Ni", "1d", 0.5, 0.5, 0.5]], "relaxed_in": "r²SCAN", "starting_structure": "a calculated one from the Alexandria database"}, "ground_state": {"method": "r²SCAN", "program": "dft", "energy_above_hull_meV_per_atom": 66, "magnetic_order": "ferrimagnetic"}, "notes_on_the_results": {"notes": ["The free electrons' plasma energy is 3.25 eV (3.4 across c and 2.9 along c). The plasmon is given for light polarised across c, where the crystal conducts best. That polarisation's ε₁ first rises through zero at 0.59 eV, but with an ε₂ of 25 that is too damped to count as a plasmon. The lowest zero that is sharp, or has little loss, is the plasmon at 13.02 eV.", "Up to 8 eV, the mean ε₂ of the transitions between bands has a local peak of 44 at 1.6 eV. For light polarised across c, the ε₂ of the transitions between bands is already over 1 at 0.3 eV, the lowest energy that is looked at, so no onset is given. A clear window, in which it stays under 1 just above the plasmon, is looked for only where the plasmon lies under 5 eV.", "The absorption of a small sphere of it in water has no strong, clear peak between 0.5 and 5 eV, but rises to 72 μm² per μm³ by 5 eV. The sphere's plasmon needs ε₁ near −3.5 and a small ε₂.", "From 0.50 eV to 0.69 eV, ε₁ is negative for one polarisation and positive for another. But to count as hyperbolic it has to be larger in size than ε₂ in both, and no such range is 0.05 eV wide. Within that stretch it comes nearest at 0.57 eV, where ε is −2.4 + 27i across c and 7.8 + 22i along c.", "The order of its spins splits polarisations that the structure makes alike, so its contrast between polarisations and any hyperbolic range may owe something to that order, and aren't given as values.", "The remaining notes are on the crystal's structure and ground state.", "In its magnetic order, a distortion strains the crystal by up to 2.5% and shifts atoms by up to 0.06 Å, which is averaged out in the structure that is given."]}, "run_times": {"this_property": ["r²SCAN single point with independent-particle optics (8 atoms, 900 k-points, 225-point k-mesh for the optics, 141 bands, k·p interpolation between the k-points, spin-polarised): 65 s on 16 vCPUs (AMD EPYC)."]}}